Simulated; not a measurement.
{"formula": "C12H14Cl4N4O2Pt", "space_group": "P-1", "property": "Bader charges", "method": {"name": "r²SCAN+rVV10, with Bader's analysis of the density", "program": "our DFT code", "known_error": "In our tests on over 100 crystals, our DFT code's and VASP's mean charges of an element differed by 0.01 e in the median, and by about 0.3 e at most, in perchlorates, where our DFT code's match a calculation with all the electrons."}, "notes": ["Sites are numbered by element in the order of the structure's list, and are given only where an element's atoms differ by 0.05 e or more.", "A Bader charge is not an oxidation state: in a salt it's usually smaller, and in an alloy it also counts how the atoms share the space.", "Our own script averages the atoms' charges, and gives any maximum of the density on a bond between two like atoms of a non-metal or metalloid to those atoms.", "The values leave out spin–orbit coupling.", "The remaining notes are on the crystal's structure and ground state.", "With spin–orbit coupling a gap in r²SCAN+rVV10 is usually too narrow, so it needn't be nearer the real one than the gap without."], "caution": "The crystal's structure or ground state is in some doubt; see the notes after the results.", "values": {"mean_charges_e": {"Pt": 0.62, "C": 0.44, "O": -1.24, "N": -1.34, "H": 0.29, "Cl": -0.55}, "charges_of_unlike_sites_e": {"C1": 0.0, "C2": 0.01, "C3": 0.05, "C4": 1.58, "C5": 0.49, "C6": 0.51, "H1": 0.13, "H2": 0.14, "H3": 0.46, "H4": 0.15, "H5": 0.15, "H6": 0.52, "H7": 0.52}, "mean_basin_volumes_Å3": {"Pt": 19.7, "C": 9.0, "O": 17.8, "N": 14.5, "H": 4.3, "Cl": 29.2}}, "structure": {"cell": {"a": 6.832, "b": 7.326, "c": 8.307, "alpha": 89.14, "beta": 73.75, "gamma": 88.23}, "sites": [["Pt", "1a", 0, 0, 0], ["C", "2i", 0.0107, 0.3226, 0.6556], ["C", "2i", 0.0946, 0.7671, 0.4403], ["C", "2i", 0.0876, 0.6388, 0.1775], ["C", "2i", 0.2277, 0.3804, 0.5914], ["C", "2i", 0.2934, 0.8143, 0.3665], ["C", "2i", 0.2875, 0.6876, 0.1096], ["O", "2i", 0.3031, 0.4667, 0.6853], ["N", "2i", 0.3301, 0.3366, 0.4345], ["N", "2i", 0.3833, 0.7724, 0.2056], ["H", "2i", 0.0297, 0.8003, 0.5716], ["H", "2i", 0.0063, 0.5708, 0.1029], ["H", "2i", 0.2675, 0.2678, 0.3574], ["H", "2i", 0.3855, 0.884, 0.4316], ["H", "2i", 0.3722, 0.6645, 0.9802], ["H", "2i", 0.4726, 0.3879, 0.3865], ["H", "2i", 0.4694, 0.1874, 0.8473], ["Cl", "2i", 0.2033, 0.1886, 0.1016], ["Cl", "2i", 0.2687, 0.9517, 0.7622]], "relaxed_in": "r²SCAN+rVV10", "starting_structure": "a measured one from the Crystallography Open Database"}, "ground_state": {"method": "r²SCAN+rVV10", "program": "our DFT code", "energy_above_hull_meV_per_atom": 199, "magnetic_order": "none"}, "notes_on_the_results": {"notes": ["The remaining notes are on the crystal's structure and ground state.", "In our tests on crystals of molecules, so narrow a gap in r²SCAN+rVV10 was typically 25 to 40% narrower than HSE06's."]}, "run_times": {"this_property": ["Our DFT code, r²SCAN+rVV10 single point with Bader charges (37 atoms, 120 k-points): 28 s on 16 vCPUs (AMD EPYC)."]}}